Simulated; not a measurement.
{"fragment": "CH3NH", "formula": "CH4N", "face": "NbSi₂(10-12)", "about": "Part of a network of reactions for the thermal atomic layer deposition of NbSi2 on itself. The slab was cut from the crystal at rev-vdW-DF2's lattice (a = 4.810, c = 6.607 Å), and is 7.6 Å thick, with its lowest 52% of atoms held and Si outermost. In rev-vdW-DF2 it had the lowest surface energy, by only 1 to 3%, of 24 endings of 6 low-index faces that aren't polar, each in its smallest cell, at chemical potentials midway between those of the film's equilibria with its two neighbouring solids. In rev-vdW-DF2's tests of this slab with Cl, CO and an adatom, a finer k-mesh than the energies' moved an energy of adsorption by up to 0.006 eV (0.5%), a wider cell (where the site was the same) by 0.01 eV (1.0%), and more held layers by 0.03 eV (2.5%), where the percentages are of those energies' mean size.", "method": "Plane-wave PAW DFT. rev-vdW-DF2 made the structures and vibrations, from starts that learned potentials proposed, and r²SCAN+rVV10, optB88-vdW and RPBE are single points on those structures. optB88-vdW is close kin to rev-vdW-DF2, so their agreement shows little, and RPBE has no dispersion, so it binds large fragments too weakly. A star marks what is adsorbed. Each fragment is alone in its cell on a clean face, where a film that grows is crowded and rough. Energies are electronic, with no zero-point energy unless they say so. The slab is Nb27Si60, with its lowest 45 atoms held, in a cell of 1.53 nm² by 25 Å, with a dipole correction. Its k-mesh is 2×2 shifted for structures and 3×3 shifted for energies, which are extrapolated from a Gaussian smearing of 0.2 eV. Each energy had a search for lower electronic states. rev-vdW-DF2's also tested for a magnet, and the other methods have spin only where it found one. Free molecules and solids were relaxed in rev-vdW-DF2 too, in cells and meshes of their own, and each method has one cutoff for them and the slab. Atoms count as bonded within 1.22 times the sum of their covalent radii plus 0.1 Å, and hollows of different stacking aren't told apart. Wavenumbers are with the slab held still, so by the reduced mass the stretch of a bond to one of its atoms is too low, by up to about half where that atom is much the lighter.", "search": "The learned potential PET-MAD relaxed 40 starts, which were made by docking it at random sites. It then tried 16 changes to the lowest. Another learned potential relaxed 96 more starts. DFT relaxed 4 of the proposed structures.", "known_errors": ["Against 9 binding energies of H, O and small molecules on Ru, Rh and Ir, derived from measurements, the mean absolute error was 0.33 eV (29% of the mean size) in rev-vdW-DF2, 0.49 (43%) in r²SCAN+rVV10, 0.33 (29%) in optB88-vdW and 0.29 (25%) in RPBE. In rev-vdW-DF2, all of them were too strong. RPBE's error is mostly that of NH₃ and two alkanes, which it binds too weakly or not at all. In rev-vdW-DF2, 7 differences between them of over 0.2 eV (0.61 on average) were 25% off, and 100% had the right sign. So rev-vdW-DF2 missed our pass mark (0.2 eV and 25%, with differences under 50% off and 85% right in sign). Trends between faces are barely tested. No measured case had a halogen, a precursor or a large ligand, or was on Mo or a compound.", "A random 75 early fragments were searched again, about three times as hard and from another seed. In rev-vdW-DF2 that found a state over 0.1 eV lower (3% of a mean formation energy) in 6 of them, by at most 0.8 eV. The larger ones among them had had about 50 to 65 starts on PET-MAD, where later ones have 112."], "first_starts_that_became_something_else_on_PET-MAD": {"CH2NH* + H*": 1}, "formation_energy_eV": {"reaction": "CH4(g) + NH3(g) → CH3NH* + 1.5 H2(g)", "rev-vdW-DF2": -0.43, "r²SCAN+rVV10": -0.41, "optB88-vdW": -0.46, "RPBE": 0.37, "range": "0.83 eV, 199% of their mean size (0.05 eV without RPBE)", "signs": "differ, but only by RPBE's"}, "in_rev-vdW-DF2": {"bonded": "N to 1 Nb and 1 Si", "bonds_to_the_slab_Å": {"N5–Si(s)": [1.81], "N5–Nb(s)": [2.31]}, "own_bonds_Å": {"C1–H2": 1.1, "C1–H3": 1.1, "C1–H4": 1.1, "C1–N5": 1.48, "N5–H6": 1.03}, "bader_charge_e": -0.7, "bader_charges_e": {"C1": 0.31, "H2": 0.01, "H3": 0.02, "H4": 0.02, "N5": -1.45, "H6": 0.37}, "work_function_eV": {"clean": 4.98, "with_it": 4.51}, "d_band_centre_of_the_bonded_atoms_when_clean_eV": 0.64, "largest_move_of_a_slab_atom_Å": 0.17, "wavenumbers_cm-1": "88 154 219 272 348 504 757 1010 1042 1109 1312 1401 1434 1449 2933 3003 3024 3343", "poses_and_their_eV_above_it_on_the_structures_mesh": [["N to 1 Nb and 1 Si", 0.0], ["N to 1 Nb and 1 Si", 0.07], ["N to 1 Nb and 1 Si", 0.15], ["N to 1 Nb and 1 Si", 0.21]], "structure_Å": "C1 0.00 0.00 2.35; H2 -0.81 -0.10 3.09; H3 0.32 -1.01 2.05; H4 0.86 0.52 2.80; N5 -0.46 0.74 1.15; H6 -0.85 1.65 1.43; Nb(s) 0.87 1.14 -0.70; Si(s) -1.54 -0.10 -0.04"}, "run_times": ["a search for a fragment's poses with the learned potential PET-MAD (93 atoms): 142 s on 16 vCPUs (AMD EPYC).", "relaxations with a learned potential, and not DFT (93 atoms): 17 s on one shared H100.", "rev-vdW-DF2 relaxation of a slab, 5 runs (87 to 93 atoms): 33 to 242 s each on 16 vCPUs (AMD EPYC, Intel Xeon).", "rev-vdW-DF2 single point on a slab, with a search for lower electronic states, 3 runs (87 to 93 atoms): 16 to 317 s each on 16 vCPUs (AMD EPYC).", "r²SCAN+rVV10 single point on a slab, with a search for lower electronic states, 2 runs (87 to 93 atoms): 89 to 139 s each on 16 vCPUs (AMD EPYC).", "optB88-vdW single point on a slab, with a search for lower electronic states, 2 runs (87 to 93 atoms): 48 to 50 s each on 16 vCPUs (AMD EPYC).", "RPBE single point on a slab, with a search for lower electronic states, 2 runs (87 to 93 atoms): 24 to 46 s each on 16 vCPUs (AMD EPYC).", "rev-vdW-DF2 force constants of an adsorbate by finite differences in the DFT code (93 atoms): 899 s on 16 vCPUs (Intel Xeon)."]}